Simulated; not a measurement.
{"formula": "TaO(PO4)", "space_group": "Cc", "property": "refractive index and optical absorption", "method": {"name": "r²SCAN by independent particles, moved to HSE06's gap, without excitons, local fields, phonons or spin–orbit coupling", "program": "dft", "known_error": "In our tests on 54 crystals with direct gaps over 1.2 eV, it missed the refractive index measured below the gap by 3% on average, while Abbe numbers were about a quarter too high, and absorption near the edge was often only half the measured."}, "notes": ["The onsets share the error of HSE06's gap. In our tests on 35 oxides of early transition metals to which it gave over 4 eV, HSE06's gap was always wider than the measured one, mostly an edge of absorption, by 1.0 eV on average.", "Coordinates of k are in the reciprocal axes of the conventional cell.", "The remaining notes are on the crystal's structure and ground state.", "In a wide-gap oxide of Ti, V, Nb, Ta, Mo or W, the gap in r²SCAN is typically 0 to 15% below the measured edge of absorption, by our tests."], "caution": "The crystal's structure or ground state is in some doubt; see the notes after the results.", "values": {"refractive_index_at_long_wavelengths": 1.87, "electronic_permittivity": 3.49, "refractive_index_at_589_nm": 1.91, "refractive_index_at_589_nm_by_polarisation": {"at 29° from a": 1.83, "along b": 1.84, "at 59° from c": 2.04}, "birefringence_at_long_wavelengths": 0.192, "birefringence_at_589_nm": 0.215, "abbe_number": 33, "onset_of_direct_absorption_at_1_per_μm_eV": 5.63, "onset_above_band_gap_eV": 0.32, "onset_of_direct_absorption_at_10_per_μm_eV": 5.78, "direct_absorption_at_589_nm_per_μm": 0, "efficiency_of_an_ideal_solar_cell_0.5_μm_thick_by_direct_absorption_percent": 0.0}, "structure": {"cell": {"a": 7.442, "b": 7.404, "c": 7.486, "beta": 120.39}, "sites": [["Ta", "4a", 0, 0.247, 0], ["P", "4a", 0.2432, 0.3734, 0.7435], ["O", "4a", 0.0731, 0.4941, 0.5761], ["O", "4a", 0.149, 0.2538, 0.8406], ["O", "4a", 0.2447, 0.1791, 0.2448], ["O", "4a", 0.337, 0.2547, 0.6453], ["O", "4a", 0.4144, 0.4925, 0.9125]], "relaxed_in": "r²SCAN", "starting_structure": "a calculated one from the Open Quantum Materials Database"}, "ground_state": {"method": "r²SCAN", "program": "dft", "energy_above_hull_meV_per_atom": 20, "magnetic_order": "none"}, "notes_on_the_results": {"notes": ["Every transition is moved up by 1.09 eV, which makes the least direct gap 5.30 eV, as in HSE06. That is also its band gap.", "The transition across r²SCAN's least direct gap, at the zone-boundary point k = (0.5, 0.5, −0.5), is forbidden or nearly so: its Kane energy 2|p|²/m is under 0.01 eV. The first transition at that point whose mean Kane energy is 1 eV or more lies 0.44 eV higher.", "Direct absorption that is under 1 per μm, but can still matter in a thick piece, begins at the least direct gap of 5.30 eV.", "The polarisations' onsets lie close together: their spread, from where one reaches 1 per μm to where all do, is 0.02 eV.", "Up to 12 eV, the mean ε₂, smoothed by 0.1 eV, has peaks of 7.8 at 6.2 eV and 3.4 at 7.6 eV.", "The remaining notes are on the crystal's structure and ground state.", "The crystal lies 20 meV per atom above another structure of this formula, one from the Materials Project in space group Pnma."]}, "run_times": {"this_property": ["HSE06 single point with band energies (14 atoms, 45 k-points, bands at 7 k-points): 22 s on 16 vCPUs (AMD EPYC).", "r²SCAN single point with independent-particle optics (14 atoms, 128 k-points, 64-point k-mesh for the optics, 98 bands, k·p interpolation between the k-points): 66 s on 4 vCPUs (AMD EPYC).", "r²SCAN single point with independent-particle optics (14 atoms, 128 k-points, 1 k-point for the optics, 34 empty bands): 23 s on 4 vCPUs (AMD EPYC).", "Together these used 12 vCPU-minutes."]}}